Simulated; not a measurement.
{"formula": "Ac4O2Se3F2", "space_group": "P-3m1", "property": "Bader charges", "method": {"name": "r²SCAN, with Bader's analysis of the density", "program": "our DFT code", "known_error": "In our tests on over 100 crystals, our DFT code's and VASP's mean charges of an element differed by 0.01 e in the median, and by about 0.3 e at most, in perchlorates, where our DFT code's match a calculation with all the electrons."}, "notes": ["A Bader charge is not an oxidation state: in a salt it's usually smaller, and in an alloy it also counts how the atoms share the space.", "Our own script averages the atoms' charges, and gives any maximum of the density on a bond between two like atoms of a non-metal or metalloid to those atoms.", "The values leave out spin–orbit coupling.", "The remaining notes are on the crystal's structure and ground state.", "The gap in r²SCAN is typically 20 to 30% too narrow, by our tests.", "With spin–orbit coupling a gap in r²SCAN is usually too narrow, so it needn't be nearer the real one than the gap without."], "values": {"mean_charges_e": {"Ac": 2.19, "O": -1.47, "Se": -1.37, "F": -0.86}, "mean_basin_volumes_Å3": {"Ac": 23.3, "O": 17.2, "Se": 34.4, "F": 12.5}}, "structure": {"cell": {"a": 4.325, "c": 15.806}, "sites": [["Ac", "2d", "1/3", "2/3", 0.1344], ["Ac", "2d", "1/3", "2/3", 0.5985], ["O", "2d", "1/3", "2/3", 0.443], ["Se", "1a", 0, 0, 0], ["Se", "2c", 0, 0, 0.269], ["F", "2d", "1/3", "2/3", 0.8654]], "relaxed_in": "r²SCAN", "starting_structure": "a calculated one from the Alexandria database"}, "ground_state": {"method": "r²SCAN", "program": "our DFT code", "energy_above_hull_meV_per_atom": 8, "magnetic_order": "none"}, "run_times": {"this_property": ["Our DFT code, r²SCAN single point with Bader charges (11 atoms, 225 k-points): 42 s on 4 vCPUs (Intel Xeon)."]}}